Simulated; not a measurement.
{"material": "amorphous Sb₂₄Se₃₉S₂₁Te₁₆", "family": "infrared chalcogenide glasses", "design": {"base": "Se", "second": "Sb", "second_percent": 24, "third": "Te", "third_percent": 16, "fourth": "S", "fourth_percent": 21}, "nominal_atomic_percent": {"S": 21.0, "Sb": 24.0, "Se": 39.0, "Te": 16.0}, "method": "One cell of this glass. A learned potential (a NEP) made a melt of about 100 atoms at 1400 K. The DFT code then cooled it on r²SCAN+rVV10's own forces, from 1200 to 300 K at 14 K/ps under 0.3 GPa, at Γ, with large-core PAW datasets, a cutoff of 300 eV, a smearing of 0.15 eV, steps of 7 fs and a loose convergence of the electrons. It then relaxed the atoms and the volume at 0 K, with its usual datasets. One cell's values scatter about the glass's. The load was chosen to bring six trial glasses near their measured densities when a learned potential cooled them. So fast a quench leaves more disorder than a real glass has, and the composition may really crystallise or unmix. The DFT code calculated the cells in r²SCAN+rVV10 at Γ, without spin. A cell counts as relaxed if no force is over 0.15 eV/Å. A learned potential proposes how the ions follow a strain or a field, and directions in which it slides are pinned. That can leave one cell's modulus a fifth too high. The moduli are Voigt's averages, an upper bound. Neighbours are counted within 0.4 Å of the sum of their covalent radii but not across four-membered rings, and their means are over the atoms. The mean bond length averages each kind of bond's median. The formation energy is from the elements' crystals, in the same build and at the same cutoff but on their own k-meshes, with no correction. The electrons' responses are plain r²SCAN's. ε∞ and the Born charges are by perturbation theory, on a shifted 2×2×2 mesh. The spectrum is the DFT code's, of independent electrons on a 2×2×2 mesh, with the empty bands raised by HSE06's shift. Tauc's line is fitted where α is 100,000 to 400,000 per cm. The index is at 1550 nm, from that spectrum alone. The index leaves out the defects' absorption, below the Tauc gap or under 0.25 eV in r²SCAN. From that cut up to the foot of the range of Tauc's fit, or to 0.2 eV above the cut if that is higher, ε₂ is capped by a curve of Tauc's form, (1 − cut/E)², which is scaled to meet the spectrum there, so that ε₂ falls to zero with no step. That shape is a choice. The cut, and the share of ε₂ that the cap keeps, are the whole glass's. A nearly gapless cell's index can be a fifth from the others'.", "check_against_measurements": "None of these values has been checked against measurements.", "atoms_in_the_cell": {"S": 21, "Sb": 24, "Se": 39, "Te": 16}, "density_g_per_cm3": 4.698, "youngs_modulus_gpa": null, "mean_coordination": 2.28, "mean_bond_length_angstrom": 2.549, "formation_energy_ev_per_atom": -0.066, "static_dielectric_constant": 19.07, "refractive_index": 3.129, "tauc_gap_ev": 1.21, "bulk_modulus_gpa": null, "shear_modulus_gpa": null, "electronic_dielectric_constant": 9.933, "hse06_gap_between_levels_at_gamma_ev": 0.937, "failures": [], "structure_relaxed_by_dft": {"cubic_cell_side_angstrom": 14.551, "positions_angstrom": {"S": [[14.319, 9.347, 10.592], [7.358, 4.526, 9.492], [2.25, 4.944, 7.45], [2.827, 6.696, 4.36], [2.608, 0.646, 13.774], [7.369, 8.658, 10.643], [5.684, 2.396, 12.576], [12.64, 13.389, 7.074], [11.655, 7.84, 1.356], [10.61, 4.729, 14.024], [2.755, 4.081, 13.125], [2.724, 3.666, 8.986], [5.127, 8.976, 2.342], [0.626, 8.663, 1.596], [13.926, 6.025, 3.795], [9.791, 3.923, 6.734], [5.201, 11.538, 5.67], [3.359, 10.422, 13.795], [13.18, 3.7, 6.862], [8.67, 4.734, 2.492], [1.16, 12.439, 5.364]], "Sb": [[8.517, 7.056, 5.336], [0.707, 1.61, 0.664], [13.631, 7.799, 14.364], [11.832, 4.938, 1.645], [5.395, 0.405, 0.705], [6.273, 10.237, 7.455], [14.018, 14.262, 5.094], [3.688, 8.966, 4.45], [5.501, 11.234, 0.116], [9.703, 5.292, 8.818], [8.484, 7.213, 12.3], [7.165, 2.41, 8.247], [11.243, 0.694, 7.839], [7.848, 2.525, 3.311], [11.923, 14.035, 11.525], [0.836, 3.73, 5.769], [14.396, 10.253, 8.235], [3.302, 2.061, 11.882], [12.61, 8.181, 3.623], [3.226, 8.127, 0.058], [1.341, 6.325, 2.363], [8.251, 4.304, 0.04], [3.55, 5.903, 11.672], [10.586, 9.726, 9.953]], "Se": [[8.099, 1.791, 0.697], [12.776, 4.653, 11.18], [9.189, 0.154, 6.23], [14.076, 2.764, 11.684], [13.98, 5.2, 0.147], [10.144, 10.289, 3.407], [5.47, 8.056, 6.108], [8.908, 7.592, 7.866], [10.109, 13.78, 9.675], [10.758, 1.255, 13.009], [13.131, 11.138, 14.186], [12.723, 10.723, 11.16], [1.287, 14.359, 2.372], [2.203, 3.295, 1.949], [5.719, 0.606, 5.522], [12.508, 2.295, 1.954], [5.52, 13.319, 13.131], [9.975, 14.125, 3.022], [0.497, 12.788, 9.154], [14.134, 5.889, 9.736], [1.689, 7.497, 12.54], [9.151, 11.015, 12.849], [12.035, 9.157, 7.842], [4.488, 12.762, 2.142], [3.165, 8.354, 9.183], [11.132, 11.6, 5.225], [6.792, 13.455, 2.378], [1.761, 8.718, 7.356], [10.998, 6.477, 4.767], [8.181, 9.52, 4.433], [14.408, 10.674, 5.448], [5.301, 6.934, 13.337], [13.694, 0.988, 10.209], [4.334, 10.412, 9.271], [11.162, 13.476, 1.207], [9.207, 12.354, 6.327], [6.245, 12.982, 8.846], [10.891, 7.538, 11.334], [7.682, 3.948, 6.007]], "Te": [[5.013, 5.095, 1.252], [9.326, 2.738, 11.498], [4.597, 13.522, 7.037], [6.939, 10.884, 11.574], [7.176, 1.038, 11.146], [12.822, 6.025, 7.514], [1.204, 1.131, 6.788], [5.181, 3.79, 3.777], [11.136, 1.771, 4.016], [13.011, 11.802, 2.094], [4.361, 2.238, 7.626], [0.444, 12.901, 13.444], [6.669, 7.046, 2.348], [3.406, 1.431, 3.324], [1.869, 12.216, 11.163], [8.57, 9.071, 14.42]]}}, "notes_on_the_results": {"why_null": "Values of youngs_modulus_gpa, bulk_modulus_gpa and shear_modulus_gpa that aren't known to be sound are left out."}, "run_times": ["melt and quench on a learned NEP in LAMMPS, and an anneal on PET-MAD-S 1.6, of which only 4 hot melts are used here, 6 runs (100 atoms): 1,199 to 1,385 s each on 4 vCPUs (AMD EPYC).", "r²SCAN+rVV10 dynamics in the DFT code, for one of a quench's four stages, 16 runs (100 atoms): 248 to 430 s each on one H100.", "r²SCAN+rVV10 relaxation, 4 runs (100 atoms): 141 to 216 s each on 8 vCPUs (Intel Xeon).", "r²SCAN optical spectrum and HSE06 levels in the DFT code, 4 runs (100 atoms): 196 to 409 s each on 16 vCPUs (Intel Xeon).", "r²SCAN+rVV10 elastic constants in the DFT code, with the ions' moves proposed by the learned potential PET-MAD-S 1.6, 4 runs (100 atoms): 171 to 283 s each on 16 vCPUs (AMD EPYC, Intel Xeon).", "r²SCAN response to a field in the DFT code, 4 runs (100 atoms): 19 to 27 s each on one H100.", "r²SCAN+rVV10 force constants in the DFT code, along moves proposed by the learned potential PET-MAD-S 1.6, 4 runs (100 atoms): 144 to 220 s each on 16 vCPUs (AMD EPYC)."]}